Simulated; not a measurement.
{"formula": "BaNb7O9", "space_group": "P4/mmm", "property": "barrier to an atom's migration", "of": {"atom": "O", "mechanism": "vacancy", "path": "the easiest that leads in all three directions"}, "method": {"name": "r²SCAN in a supercell, on paths from nudged elastic bands in the learned potential PET-MAD", "program": "The DFT code, with UPET 0.3.1 and ASE 3.30 for the paths"}, "notes": ["The barrier is the least energy, above the lowest form of one isolated vacancy, at which the hops that were found join into one network in three directions. The energy to make the vacancy, its binding to other defects, and zero-point motion are left out.", "The supercell has 68 atoms and repeats every 8.4 Å, with the crystal's lattice held. The vacancy is neutral, since the crystal is a metal.", "The potential's own figures and the size corrections come from structures that the learned potential PET-MAD relaxed and DFT didn't. The potential was trained on r²SCAN.", "Each energy has its own size correction, for the strain between the defect and its periodic copies, which the potential finds in a cell of 272 atoms.", "The limiting hop is that of DFT's path, and needn't be the one that sets the potential's own barrier.", "An element's sites are numbered in the order in which the structure lists them.", "The search follows a limited number of forms and hops, and can miss a lower path.", "Fixed settings of the search for hops, unless a run says otherwise: BFGS relaxes the defect's forms to 0.015 eV/Å or for 150 steps, whichever comes first. Each hop is first relaxed halfway along, in up to 5 of the roomiest ways past the atoms in between. Only hops that may bear on a barrier, and a few more, get a band, by one of those ways. Another way gets one only if its middle lies below that band's top, so a lower way can be missed. A band starts with 5 to 9 images between its ends, and has springs of 1 eV/Å² and the improved tangent. FIRE moves it to 0.3 eV/Å or for 25 steps, and then, with its top image climbing and looser limits for the others, to 0.04 eV/Å or for 80 steps. A band that passes a resting place is split there. A top image that hasn't settled is then moved on its own, by BFGS. A hop is given up if its ends relax to other places, if over 0.12 eV/Å is left on its top image, or if an atom jumps over 2.2 Å between images. In a larger cell BFGS relaxes each form and saddle to 0.01 eV/Å or for 110 steps, with a saddle kept from moving along its band. Any band still running 120 minutes into the search is stopped, and so is any relaxation at 180 minutes.", "Fixed settings of DFT's correction of a hop: it takes up to 10 quasi-Newton steps, which start from the potential's force constants and move no atom over 0.2 Å. They end once the next is predicted to change the energy by under 0.02 eV, or 0.06 after the last that is allowed, and that change is added. A saddle whose first forces reach 0.15 eV/Å (rms) is also tested by a step off it, if any step is left."], "caution": "Some of these results are doubtful; see the notes after them.", "values": {"barrier_in_all_three_directions_eV": 4.07, "hops_calculated_in_DFT": [{"between": "O3 and O4", "length_Å": 3.01, "direction": "in the bc plane", "saddle_above_the_lowest_form_eV": 4.01}, {"between": "O3 and O2", "length_Å": 2.94, "direction": "in the bc plane", "saddle_above_the_lowest_form_eV": 4.07}], "neighbours_of_the_moving_atom": {"at_the_limiting_saddle": "3 Nb at 1.96 to 2.22 Å and 1 O at 2.34 Å", "nearest_other_atom_there": "O at 2.84 Å", "nearest_Nb_there_had_they_not_moved": "1.85 to 2.34 Å", "nearest_Nb_when_it_is_on_its_lattice_site": "4 at 2.10 to 2.13 Å"}, "size_correction_in_the_barrier_eV": 0.01, "by_the_learned_potential_alone": {"barrier_in_all_three_directions_eV": 3.31, "energies_along_the_limiting_hop_without_size_correction_eV": [0.87, 1.51, 3.28, 3.21, 2.77, 1.69, 1.08], "limiting_hop_bows_by_Å": 0.5}}, "structure": {"cell": {"a": 4.201, "c": 12.443}, "sites": [["Ba", "1a", 0, 0, 0], ["Nb", "1d", 0.5, 0.5, 0.5], ["Nb", "2h", 0.5, 0.5, 0.1684], ["Nb", "4i", 0, 0.5, 0.3285], ["O", "1c", 0.5, 0.5, 0], ["O", "2e", 0, 0.5, 0.5], ["O", "2g", 0, 0, 0.3345], ["O", "4i", 0, 0.5, 0.1608]], "relaxed_in": "r²SCAN", "starting_structure": "a measured one from the Crystallography Open Database"}, "ground_state": {"method": "r²SCAN", "program": "dft", "energy_above_hull_meV_per_atom": 0, "magnetic_order": "none"}, "notes_on_the_results": {"notes": ["In PET-MAD the perfect supercell is slightly unstable: relaxed from small random shifts, its atoms end up to 0.10 Å from their sites, and its energy falls by 3.0 meV per atom, or 0.21 eV in all. The hops are those of the distorted supercell, with one of each kind standing for the rest.", "As the potential relaxes it, without DFT, the vacancy is lowest at O1. It is 0.91 eV higher at O3, 1.06 eV higher at O4 and 1.12 eV higher at O2.", "The path also needs 1 other kind of hop, with a lower saddle, which this calculation left to the potential.", "On the potential's vacancy and saddle, r²SCAN found forces of 0.56 eV/Å (rms). Relaxing them in r²SCAN moved atoms by up to 0.31 Å. That took 2 steps for the vacancy and 9 steps for the saddle.", "Of 14 candidate hops, the potential has a finished band for 9. With no correction for the cell's size, it has the limiting hop's top at 3.28 eV. The lowest hops that this calculation left to the potential are one from O1 to O4, of 2.90 Å in the ac plane, with its top at 1.95 eV; one from O4 to O4, of 2.97 Å along ⟨110⟩, at 2.60 eV; one from O2 to O2, of 2.97 Å along ⟨110⟩, at 3.30 eV.", "The easiest path, which crosses the crystal in the ab plane, takes 2.40 eV, by a calculation that rests partly on structures which only the potential relaxed.", "The potential's own barrier is rough, as any over 3 eV is, since a potential learns few cells that are so squeezed.", "In the supercell the potential has 1.95 eV for the saddle that limits its own easiest path, and on the same structures, with no atom moved, a second potential, PET-OMat, has 1.95 eV."]}, "run_times": {"this_property": ["The learned potential PET-MAD, relaxations and nudged elastic bands for a vacancy's hops, then single points of the smaller cell in PET-OMat (67 atoms, at least 9 paths, minima and saddles relaxed again with 271 atoms): 26 min on 16 vCPUs (AMD EPYC).", "The learned potential PET-MAD, finite-difference Hessian to precondition DFT's steps, 3 runs (67 atoms): 82 to 84 s each on 4 vCPUs (AMD EPYC), summing to 4.2 min.", "r²SCAN single point, 17 runs (67 atoms, 64 k-points): 35 s to 4.2 min each on 16 vCPUs (AMD EPYC), summing to 34 min.", "Together these used 16 vCPU-hours."]}}